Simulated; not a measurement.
{"formula": "Ba3S2", "space_group": "R-3m", "property": "band gap", "method": {"name": "HSE06, without phonons or spin–orbit coupling", "program": "dft", "known_error": "In our tests HSE06 closed several narrow gaps, of up to 0.3 eV, and an optical one of 0.75 eV. A zero can also be false where the real crystal has a lower symmetry."}, "notes": ["The calculation keeps the crystal's symmetry, so it could miss a gap that needs orbitals or charges to order, or atoms to pair."], "values": {"band_gap_eV": 0.0}, "structure": {"cell": {"a": 4.478, "c": 34.459}, "sites": [["Ba", "3a", 0, 0, 0], ["Ba", "6c", 0, 0, 0.2275], ["S", "6c", 0, 0, 0.388]], "relaxed_in": "r²SCAN+rVV10", "starting_structure": "a calculated one from the Alexandria database"}, "ground_state": {"method": "r²SCAN+rVV10", "program": "dft", "energy_above_hull_meV_per_atom": 62, "band_gap_eV": 0.0, "magnetic_order": "none"}, "run_times": {"this_property": ["HSE06 single point with band energies (5 atoms, 100 k-points, bands at 8 k-points): 19 s on 16 vCPUs (AMD EPYC)."]}}